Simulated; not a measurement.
{"formula": "Pd3P2S8", "space_group": "P-3m1", "property": "point defect", "of": {"defect": "interstitial Li"}, "method": {"name": "HSE06 supercell at one k-point, with the atoms held where r²SCAN+rVV10 left them after a search in PBEsol, and corrected for its size", "program": "VASP 6.6.1, with our DFT code for the band gap and the permittivities, and pydefect 0.10.1 for the correction", "known_error": "This sort of defect wasn't checked systematically, but donors' levels deeper than 0.1 eV were 0.3 eV from measured ones on average, and anion vacancies' 0.5 eV."}, "notes": ["Charges from +1 to −1 were calculated, in a supercell of 52 atoms whose images lie 10.0 Å apart. There, at one mean-value k-point, away from Γ, VASP relaxed seven defect structures with PBEsol, and then, with r²SCAN+rVV10, the best at each charge that the defect held. A relaxation stops, often at its first step in the second functional, once it is predicted to gain under 4 meV more in the first or 8 meV in the second, and that gain is counted. One that runs out of steps may have up to 50 meV left. The size correction (after Kumagai and Oba) uses a static permittivity of 6.9 to 8.1 by axis.", "Only its likeliest places were calculated, so a lower one may have been missed. Only the nearest neighbours are listed, so longer bonds may be left out.", "In such a compound of Pd, HSE06's gap may be too wide as well as too narrow, and the levels' depths err with it.", "The remaining notes are on the crystal's structure and ground state.", "The gap in r²SCAN+rVV10 is typically 20 to 30% too narrow, by our tests."], "values": {"host_band_gap_eV": 2.6, "stable_charges": [1, 0], "further_charges_may_be_stable": true, "transition_levels": [{"charges": "+1/0", "above_valence_band_eV": 2.14, "below_conduction_band_eV": 0.45}]}, "structure": {"cell": {"a": 6.882, "c": 7.242}, "sites": [["Pd", "3e", 0.5, 0, 0], ["P", "2d", "1/3", "2/3", 0.3333], ["S", "2d", "1/3", "2/3", 0.5972], ["S", "6i", 0.1794, 0.8206, 0.1872]], "relaxed_in": "r²SCAN+rVV10", "starting_structure": "a measured one from the Crystallography Open Database"}, "ground_state": {"method": "r²SCAN+rVV10", "program": "our DFT code", "energy_above_hull_meV_per_atom": 0, "magnetic_order": "none"}, "notes_on_the_results": {"notes": ["VASP then ran HSE06 on three of the defect's structures and on the perfect cell, with the atoms held. Those are the states that were stable in r²SCAN or might become so, and the hybrid hasn't tested any other charge. The valence-band top is the perfect cell's highest level, moved by r²SCAN's step from its k-point to the true top, and the gap of 2.6 eV is HSE06's by our DFT code.", "As the Fermi level rises through the gap, the defect's charge goes from +1 to 0. (+1/0) lies 2.14 eV above the valence-band top and 0.45 eV below the conduction-band bottom. No negative state was found to be stable in the gap (but no starting structure put a second electron into the first one's distortion).", "Counting from the valence-band top, the study from r²SCAN+rVV10's energies, in the same gap, has (+1/0) at 2.11 eV. That study's energy at a charge of 0 isn't plain r²SCAN's, whose self-interaction tends to spread a carrier. The trapped electron's energy is taken from its orbital, as calculated in the same structure without that carrier. Not all of that study's levels are settled.", "At a charge of +1, it has 6 S at 3.01 to 3.19 Å. At a charge of 0, with one unpaired electron and 63% of the atoms' spin on one Pd, it has 6 S at 2.96 to 3.20 Å.", "With self-interaction taken out, the study in r²SCAN traps an electron 0.48 eV from the conduction-band bottom, at a charge of 0. Methods can differ by half an eV or more on such a carrier, even on one structure.", "These further numbers aren't settled. Another state at a charge of 0 isn't counted, since a carrier has a wide orbital, which in so small a cell gains too much by exchange with itself. If it is counted, then by HSE06's own states, at +1 and 0, (+1/0) lies 0.55 eV below the conduction-band bottom. The energy of so spread an electron depends on the cell. At its one k-point, the perfect crystal's lowest empty level lies 0.22 eV above the conduction-band bottom, and the electron gains up to 0.11 eV by exchange with itself."]}, "run_times": {"this_property": ["Our DFT code, r²SCAN single point, 2 runs (13 atoms): 10 s (48 k-points) and 12 s (144 k-points) on 4 vCPUs (AMD EPYC).", "Our DFT code, r²SCAN single point with band energies, 3 runs (13 atoms): from 9 s (48 k-points, bands at 19 k-points) to 13 s (48 k-points, bands at 40 k-points) on 4 vCPUs (AMD EPYC), summing to 33 s.", "Our DFT code, HSE06 single point (13 atoms, 48 k-points): 34 s on 16 vCPUs (AMD EPYC).", "Our DFT code, r²SCAN DFPT Γ-point phonons, permittivity and Born charges with their ground state (13 atoms, 4×4×4 k-mesh, further k-points of its own for the field's response): 40 s on 16 vCPUs (AMD EPYC).", "pydefect, finite-size charge corrections, 15 runs: 2 to 3 s each on 4 vCPUs, summing to 34 s.", "Its runs, timed or not, include those on the perfect crystal, and the semilocal search for the defect's structures."]}}